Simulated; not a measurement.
{"formula": "BaMnPuSe4", "space_group": "P2_1/m", "property": "relaxed structure and formation energy", "method": {"name": "r²SCAN+rVV10", "program": "dft", "known_error": "On compounds of Pa to Cm in our tests, with or without rVV10, it missed over 50 measured formation enthalpies by 0.07 to 0.08 eV per atom and 147 volumes by 2.2% on average."}, "notes": ["A learned potential took the relaxation's first steps, and DFT finished it. No distortion of lower symmetry was looked for, except any that an order of spins or orbitals brings, so the crystal may be unstable against one.", "The values with spin–orbit coupling rest on a further run, with no atom moved and the spins started along c. All the others leave it out. With Pa to Cm we haven't tested the coupling's effect on the formation energy against measurement, and it can differ much between functionals and between programs.", "The hull is built from a list of measured and predicted phases of these elements, in the same method. Most of those were relaxed by a learned potential and then loosely by DFT, which in a few left the potential's cell as it was.", "In our tests the cohesive energies of 22 transition metals missed by 0.4 eV per atom on average, and a compound carries its elements' errors in proportion.", "In our tests the cohesive energies of Th to Cm missed by up to 1 eV per atom.", "The density takes Pu's mass number as 244.", "A label such as Se1 counts that element's sites, in the structure's order.", "Our list of phases has no other structure of this formula, so none was compared.", "A partly filled 5f shell has several states in r²SCAN, and a calculation can end in one that is up to 0.1 eV per atom above the lowest, with another gap and another ranking of the magnetic orders.", "The moments on plutonium are the spins alone, without the orbital moment, which opposes the spin and is usually as large or larger. The real moments on plutonium, and their order, may be quite different, or they may vanish. With five 5f electrons plutonium's real moment is about 1 μB at most, and with six it is zero, so a larger spin here doesn't mean a larger real moment.", "Plutonium has no stable isotope, so this crystal is radioactive.", "With spin–orbit coupling a gap in r²SCAN+rVV10 is usually too narrow, so it needn't be nearer the real one than the gap without.", "r²SCAN+rVV10 can choose the wrong magnetic order, or give one to a crystal that really has none."], "caution": "Some of these results are doubtful; see the notes after them.", "values": {"formation_energy_eV_per_atom": -1.618, "energy_above_hull_meV_per_atom": 58, "cohesive_energy_eV_per_atom": 4.5, "band_gap_eV": 0.59, "gap_is_direct": false, "least_direct_gap_eV": 0.61, "density_g_per_cm3": 6.62, "volume_Å3_per_atom": 26.96, "magnetic_order": "antiferromagnetic", "kind_of_order_is_decided_in_this_method": true, "net_moment_μB_per_formula_unit": 0.0, "formation_energy_with_spin_orbit_eV_per_atom": -1.604, "band_gap_with_spin_orbit_eV": 0.41, "dimensions_of_bonding": 3, "is_polar": false, "nearest_neighbours_Å": {"Mn–Se": 2.42, "Pu–Se": 2.95, "Ba–Se": 3.21}, "neighbours": {"Ba": "8 Se at 3.21 to 3.49 Å", "Mn": "4 Se (3 at 2.42 and 1 at 2.44 Å) [MnSe₄, with angles of 84, 109, 116 and 117°]", "Pu": "8 Se at 2.95 to 3.30 Å", "Se1": "1 Mn at 2.44 Å, 1 Pu at 2.95 Å and 3 Ba (1 at 3.21 and 2 at 3.30 Å)", "Se2": "1 Mn at 2.42 Å, 3 Pu (1 at 2.97 and 2 at 3.30 Å) and 1 Ba at 3.23 Å", "Se3": "1 Mn at 2.42 Å, 1 Se at 2.90 Å, 2 Pu at 3.04 and 3.10 Å and 2 Ba at 3.39 and 3.49 Å"}, "shortest_distances_of_other_pairs_Å": {"Mn–Pu": 3.41, "Ba–Mn": 3.87}, "lowest_mixture_of_other_formulas": [{"formula": "PuSe2", "space_group": "P2_1/c", "share_of_atoms": 0.429, "formation_energy_eV_per_atom": -1.658, "structure_is_by_analogy": true}, {"formula": "Ba2MnSe3", "space_group": "Pnma", "share_of_atoms": 0.429, "formation_energy_eV_per_atom": -1.942, "structure_is_from": "the Materials Project"}, {"formula": "MnSe", "space_group": "P6_3/mmc", "share_of_atoms": 0.143, "formation_energy_eV_per_atom": -0.93, "structure_is_from": "the Materials Project"}], "energy_above_that_mixture_meV_per_atom": 58}, "structure": {"cell": {"a": 7.173, "b": 6.145, "c": 8.994, "beta": 107.8}, "sites": [["Ba", "2e", 0.2394, 0.25, 0.4394], ["Mn", "2e", 0.7429, 0.25, 0.8183], ["Pu", "2e", 0.2427, 0.25, 0.9374], ["Se", "2e", 0.9311, 0.25, 0.6336], ["Se", "2e", 0.9312, 0.25, 0.0918], ["Se", "4f", 0.4809, 0.5142, 0.774]], "relaxed_in": "r²SCAN+rVV10", "before_relaxation": {"source": "a calculated one from the Alexandria database", "space_group": "P2_1/m", "cell": {"a": 6.865, "b": 6.593, "c": 8.965, "beta": 108.11}, "sites": [["Ba", "2e", 0.2452, 0.25, 0.4385], ["Mn", "2e", 0.7306, 0.25, 0.8219], ["Pu", "2e", 0.2645, 0.25, 0.945], ["Se", "2e", 0.9222, 0.25, 0.6393], ["Se", "2e", 0.933, 0.25, 0.0882], ["Se", "4f", 0.4795, 0.5126, 0.7767]]}}, "notes_on_the_results": {"notes": ["Through its 8 Se, Ba shares faces with 2 Pu, edges with 4 Ba, 3 Mn and 2 Pu, and corners with 2 Ba, 2 Mn and 4 Pu. Through its 4 Se, Mn shares edges with 3 Ba and 4 Pu, and corners with 2 Ba. Through its 8 Se, Pu shares faces with 2 Ba, edges with 2 Ba, 4 Mn and 4 Pu, and corners with 4 Ba and 2 Pu.", "The formation energy is relative to bcc Ba, antiferromagnetic δ-Mn (lower in r²SCAN+rVV10 than its usual form), distorted δ-Pu (not its usual form, antiferromagnetic in r²SCAN+rVV10, unlike the real metal) and trigonal Se.", "In its magnetic order, a distortion shifts atoms by up to 0.02 Å, which is averaged out in the structure that is given. Before that averaging, Pu has 8 Se at 2.95 to 3.32 Å.", "Its gap is called direct or indirect in the zone of the magnetic cell, which is twice as large as the crystal's primitive cell and folds its bands. r²SCAN puts the filled 5f levels of plutonium too high and the empty ones too low, so the real gap may be much wider than r²SCAN's.", "Spin–orbit coupling changes the gap by at most a third, and on average narrows the direct gaps by under a third of the least one, so the bands are taken not to be inverted by it. Its band edges weren't searched for again with spin–orbit coupling, so its gap with that may be too wide."]}, "run_times": {"relaxation_and_ground_state": ["The learned potential PET-OMat, first guess at the structure, which DFT may not use (14 atoms): 10 s on 4 vCPUs (Intel Xeon).", "r²SCAN+rVV10 single point (14 atoms, 24 k-points, spin-polarised): 1.8 min on 4 vCPUs (Intel Xeon).", "r²SCAN+rVV10 single point, 51 runs (spin-polarised): from 46 s (14 atoms, 80 k-points, light settings) to 21 min (28 atoms, 144 k-points) on 16 vCPUs (Intel Xeon), summing to 2.7 h.", "r²SCAN+rVV10 relaxation, 4 runs (spin-polarised): from 10 min (14 atoms, 96 k-points, 7 steps) to 29 min (28 atoms, 36 k-points, 9 steps) on 16 vCPUs (Intel Xeon), summing to 73 min.", "r²SCAN+rVV10 single point with band energies, 5 runs (28 atoms, spin-polarised): from 5.1 min (3×3×3 k-mesh, bands at 15 k-points) to 31 min (144 k-points, bands at 131 k-points) on 16 vCPUs (Intel Xeon), summing to 1.7 h.", "r²SCAN+rVV10+SOC single point with band energies (28 atoms, 3×3×3 k-mesh, bands at 15 k-points): 1.9 h on 16 vCPUs (Intel Xeon).", "Together these used 119 vCPU-hours."]}}